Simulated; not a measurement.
{"formula": "Li2SrSiO4", "space_group": "I-42m", "property": "band gap", "method": {"name": "HSE06, without phonons or spin–orbit coupling, but for the values that name the coupling", "program": "dft"}, "notes": ["Coordinates of k are in the reciprocal axes of the conventional cell."], "structure": {"cell": {"a": 5.165, "c": 6.665}, "sites": [["Li", "4d", 0, 0.5, 0.25], ["Sr", "2a", 0, 0, 0], ["Si", "2b", 0, 0, 0.5], ["O", "8i", 0.1833, 0.1833, 0.3571]], "relaxed_in": "r²SCAN", "starting_structure": "a calculated one from the Alexandria database"}, "values": {"band_gap_eV": 6.94, "gap_type": "indirect", "valence_top_at": "zone-boundary point k = (0, 0, 1)", "conduction_bottom_at": "Γ", "least_direct_gap_eV": 7.41, "least_direct_gap_at": "Γ", "band_gap_with_spin_orbit_eV": 6.94}, "ground_state": {"method": "r²SCAN", "program": "dft", "energy_above_hull_meV_per_atom": 10, "band_gap_eV": 5.93, "magnetic_order": "none"}, "notes_on_the_results": {"notes": ["Spin–orbit coupling doesn't change the gap in r²SCAN on this structure, and so is taken not to change HSE06's.", "The remaining notes are on the crystal's structure and ground state.", "The crystal lies 10 meV per atom above another structure of this formula, one from the Materials Project in space group P3_121."], "on_the_method": {"known_error": "In our tests on 19 crystals other than halides to which it gave over 6 eV, HSE06 missed the measured gap, mostly an edge of absorption, by 0.65 eV on average, and was usually too narrow."}}, "run_times": {"this_property": ["HSE06 single point with band energies (8 atoms, 75 k-points, bands at 4 k-points): 17 s on 16 vCPUs (Intel Xeon).", "r²SCAN+SOC single point with band energies (8 atoms, 5×5×5 k-mesh, with a search for the band edges over many further k-points): 14 s on 16 vCPUs (Intel Xeon).", "Together these used 8.3 vCPU-minutes.", "Of these, the runs added for a study of the band edges with spin–orbit coupling (methods run: r²SCAN+SOC) used 3.7 vCPU-minutes.", "A calculation may also rest on runs that weren't added for it."]}}